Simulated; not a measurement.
{"fragment": "HCOO", "formula": "CHO2", "covered_by": "PF3*, 3 in the cell, or 2.9 a nm²", "face": "Ru(0001)", "about": "Part of a network of reactions for the thermal atomic layer deposition of Ru on itself. The slab was cut from the crystal at rev-vdW-DF2's lattice (a = 2.711, c = 4.276 Å), and is 6.4 Å thick, with its lowest 50% of atoms held. In rev-vdW-DF2's tests of this slab with Cl, CO and an adatom, a finer k-mesh than the energies' moved an energy of adsorption by up to 0.01 eV (0.5%), a wider cell (where the site was the same) by 0.01 eV (0.6%), and more held layers by 0.07 eV (3.3%), where the percentages are of those energies' mean size.", "method": "Plane-wave PAW DFT in our DFT code. rev-vdW-DF2 made the structures and vibrations, from starts that learned potentials proposed, and r²SCAN+rVV10, optB88-vdW and RPBE are single points on those structures. optB88-vdW is close kin to rev-vdW-DF2, so their agreement shows little. RPBE has no dispersion, so it binds large fragments too weakly, to the slab and to each other. A star marks what is adsorbed. Energies are electronic, with no zero-point energy unless they say so. PET-MAD ran with D3 dispersion. The slab is Ru64, with its lowest 32 atoms held, in a cell of 1.02 nm² by 22.5 Å, with a dipole correction. Its k-mesh is 2×2 shifted for structures and 3×3 shifted for energies, which are extrapolated from a Gaussian smearing of 0.2 eV. Each energy had a search for lower electronic states. rev-vdW-DF2's also tested for a magnet, and the other methods have spin only where it found one. In a bond or a structure the slab's atoms are marked (s) and the layer's (l), and z is from the slab's highest atom under the layer alone. Atoms count as bonded within 1.22 times the sum of their covalent radii plus 0.1 Å, and hollows of different stacking aren't told apart. Wavenumbers are with the slab held still, so by the reduced mass the stretch of a bond to one of its atoms is too low, by up to about half where that atom is much the lighter. The layer is held still too, so the stretch of a heavy atom's bond to one of its light atoms can be several times too low. The layer's copies are spectators, and whatever the equation names is added to them. Every structure has that same count, which stay whole on the slab but are arranged anew, and its energy is taken against the layer alone, as its own search arranged it, which needn't be the lowest way. What is added can squeeze the spectators into the rest of a small cell, which can cost more than on a wide face at this coverage. Only a metal atom that is added, bare or in a complex, may bond to spectators, and not if one of its ligands is their like. Any other bond to one counts as another species, and so as another step. Whether such a layer would form, or last at a process's temperature, isn't tested here.", "the_layer_alone_in_rev-vdW-DF2": {"copies_by_their_bonds": {"P to 1 Ru": 3}}, "known_errors": ["Against 9 binding energies of H, O and small molecules on Ru, Rh and Ir, derived from measurements, the mean absolute error was 0.33 eV (29% of the mean size) in rev-vdW-DF2, 0.49 (43%) in r²SCAN+rVV10, 0.33 (29%) in optB88-vdW and 0.29 (25%) in RPBE. In rev-vdW-DF2, all of them were too strong. RPBE's error is mostly that of NH₃ and two alkanes, which it binds too weakly or not at all. In rev-vdW-DF2, 7 differences between them of over 0.2 eV (0.61 on average) were 25% off, and 100% had the right sign. So rev-vdW-DF2 missed our pass mark (0.2 eV and 25%, with differences under 50% off and 85% right in sign). Trends between faces are barely tested. No measured case had a halogen, a precursor or a large ligand, or was on Mo or a compound.", "That check is of clean faces. Among spectators only two values were checked, water's binding among O on Ru and CO's barrier to burning among O on Rh (with 0.44 of a layer, against the measured 0.5), and the mean absolute error was 0.18 eV (20% of the mean size) in rev-vdW-DF2, 0.33 (37%) in r²SCAN+rVV10, 0.18 (21%) in optB88-vdW and 0.27 (30%) in RPBE. These are too few for a pass.", "A lower arrangement may exist. A fragment that is no step's reactant has seldom had such a start.", "Of 161 random states and tops on covered faces, a search twice as long from another seed found one lower by over 0.1 eV for 29 (18%), by 1.12 eV at most, and only a higher one for 25. It found one for 1 of the 2 that had none.", "In 14 random cases with no spin in the narrower cells, VASP's r²SCAN+rVV10 gave the saddles' heights over their two ends within 0.008 eV of this program's on average (1.0% of their mean size), and 0.04 eV at worst."], "search": "The learned potential PET-MAD relaxed 72 starts, and then 32 changes to the lowest. Some were set aside, as a spectator broke up (1 start). Another learned potential relaxed the lowest again. DFT relaxed 5 of the proposed structures.", "reaction": "2 H2O(g) + CH4(g) → HCOO* + 3.5 H2(g)", "its_energy_eV": {"covered": {"rev-vdW-DF2": 0.61, "r²SCAN+rVV10": 0.66, "optB88-vdW": 0.44, "RPBE": 1.64, "range": "1.20 eV, 143% of their mean size (0.22 eV without RPBE)", "signs": "agree"}, "clean": {"rev-vdW-DF2": 0.67, "r²SCAN+rVV10": 0.73, "optB88-vdW": 0.54, "RPBE": 1.57}}, "rise_from_the_clean_face_eV": {"rev-vdW-DF2": -0.06, "r²SCAN+rVV10": -0.07, "optB88-vdW": -0.1, "RPBE": 0.07, "range": "0.17 eV, of values near zero (0.04 eV without RPBE)", "signs": "differ, but only by RPBE's"}, "in_rev-vdW-DF2": {"bonded": "O to 1 Ru (×2)", "bonded_on_the_clean_face": "O to 1 Ru (×2)", "bonds_to_the_slab_Å": {"O1–Ru(s)": [2.11], "O4–Ru(s)": [2.1]}, "own_bonds_Å": {"O1–C2": 1.27, "C2–H3": 1.1, "C2–O4": 1.27}, "bader_charge_e": -0.56, "bader_charges_e": {"O1": -1.12, "C2": 1.57, "H3": 0.1, "O4": -1.11}, "work_function_eV": {"the_layer_alone": 5.68, "with_it": 5.39}, "wavenumbers_cm-1": "87 117 143 313 325 353 741 955 1300 1317 1475 2973", "to_the_nearest_spectators_Å": ["O1–P(l) 3.17", "C2–F(l) 3.40", "C2–F(l) 3.40"], "structure_Å": "O1 0.00 0.00 2.01; C2 0.58 0.98 2.58; H3 0.58 0.98 3.68; O4 1.16 1.94 2.01; Ru(s) -0.13 -0.24 -0.08; Ru(s) 1.21 2.11 -0.09; P(l) -1.57 -2.74 2.20; F(l) -1.79 3.39 2.93; F(l) 3.87 0.19 2.96"}, "run_times": ["a search for a fragment's layers with the learned potential PET-MAD (96 atoms): 1,696 s on 16 vCPUs (AMD EPYC).", "anneals by molecular dynamics, and relaxations with a learned potential, and not DFT (76 atoms): 89 s on one shared H100.", "relaxations with a learned potential, and not DFT, 2 runs (76 to 80 atoms): 1 to 2 s each on one shared H100.", "rev-vdW-DF2 relaxation of a slab in our DFT code, 9 runs (76 to 80 atoms): 44 to 171 s each on 16 vCPUs (AMD EPYC, Intel Xeon).", "rev-vdW-DF2 single point on a slab in our DFT code, with a search for lower electronic states, 3 runs (76 to 80 atoms): 54 to 294 s each on 16 vCPUs (AMD EPYC, Intel Xeon).", "a search for a fragment's poses with the learned potential PET-MAD (68 atoms): 210 s on 16 vCPUs (AMD EPYC).", "a search for a fragment's poses among spectators with the learned potential PET-MAD (80 atoms): 538 s on 16 vCPUs (Intel Xeon).", "r²SCAN+rVV10 single point on a slab in our DFT code, with a search for lower electronic states, 2 runs (76 to 80 atoms): 126 to 160 s each on 16 vCPUs (AMD EPYC).", "optB88-vdW single point on a slab in our DFT code, with a search for lower electronic states, 2 runs (76 to 80 atoms): 47 to 49 s each on 16 vCPUs (AMD EPYC).", "RPBE single point on a slab in our DFT code, with a search for lower electronic states, 2 runs (76 to 80 atoms): 32 to 198 s each on 16 vCPUs (AMD EPYC, Intel Xeon).", "rev-vdW-DF2 force constants of an adsorbate by finite differences in our DFT code (80 atoms): 334 s on 16 vCPUs (AMD EPYC)."]}